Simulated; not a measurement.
{"formula": "LiRhCu6", "space_group": "P-6m2", "property": "Bader charges", "method": {"name": "r²SCAN, with Bader's analysis of the density", "program": "our DFT code", "known_error": "In our tests on over 100 crystals, our DFT code's and VASP's mean charges of an element differed by 0.01 e in the median, and by about 0.3 e at most, in perchlorates, where our DFT code's match a calculation with all the electrons."}, "notes": ["A Bader charge is not an oxidation state: in a salt it's usually smaller, and in an alloy it also counts how the atoms share the space.", "Our own script averages the atoms' charges, and gives any maximum of the density on a bond between two like atoms of a non-metal or metalloid to those atoms.", "Electrons between the atoms, as in an electride, count as an atom's unless the density has a maximum there."], "structure": {"cell": {"a": 5.131, "c": 4.188}, "sites": [["Li", "1a", 0, 0, 0], ["Rh", "1d", "1/3", "2/3", 0.5], ["Cu", "3j", 0.5013, 0.4987, 0], ["Cu", "3k", 0.8304, 0.1696, 0.5]], "relaxed_in": "r²SCAN", "starting_structure": "a calculated one from the Alexandria database"}, "values": {"mean_charges_e": {"Li": 0.85, "Rh": -0.48, "Cu": -0.06}, "mean_basin_volumes_Å3": {"Li": 3.1, "Rh": 15.8, "Cu": 12.8}}, "ground_state": {"method": "r²SCAN", "program": "our DFT code", "energy_above_hull_meV_per_atom": 20, "magnetic_order": "none"}, "run_times": {"this_property": ["Our DFT code, r²SCAN single point with Bader charges (8 atoms, 1,200 k-points): 54 s on 4 vCPUs (Intel Xeon)."]}}